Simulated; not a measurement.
{"material": "amorphous Ga₆₈In₂₅Zn₇ oxide", "family": "amorphous oxide semiconductors", "design": {"base": "Ga", "second": "Zn", "second_percent": 7, "third": "In", "third_percent": 25, "fourth": null, "fourth_percent": 0}, "nominal_atomic_percent": {"Ga": 27.59, "In": 10.14, "O": 59.43, "Zn": 2.84}, "method": "One cell of this glass, which learned potentials quenched from the melt and DFT then relaxed. One cell's values scatter about the glass's. Springs kept the hot anions from pairing. So fast a quench leaves more disorder than a real glass has, and the composition may really crystallise or unmix. VASP then calculated the cells in r²SCAN+rVV10 at one k-point, without spin. A cell counts as relaxed if no force is over 0.15 eV/Å. A learned potential proposes how the ions follow a strain or a field, and directions in which it slides are pinned. That can leave one cell's modulus a fifth too high. The moduli are Voigt's averages, an upper bound. Neighbours are counted within 1.32 times the cation's usual distance to its three nearest anions, and their means are over the cations. The mean bond length averages each kind of bond's median. The formation energy is from the elements' crystals and molecules, whose runs had their own cutoff and k-meshes, with no correction. The electrons' responses are plain r²SCAN's. The spectrum is of independent electrons on a finer mesh, with the empty bands raised by HSE06's shift. Tauc's line is fitted where α is 30,000 to 200,000 per cm, and no gap is given where it ends well below the cells' lowest transitions. The index is at 633 nm, from ε∞ in a finite field, with that spectrum's dispersion.", "check_against_measurements": {"summary": "Against measurements on dense films and bulk glasses of oxides and oxynitrides, this method's mean error, and its root-mean-square error in a change, were: density 1% low and 5% (45 cases); Young's modulus 18% low and 21% (29 cases); index 1% high and 3% (34 cases); dielectric constant κ 3% low and 37% (76 cases); Tauc gap 13% low and 23% (31 cases, and 1 with no value). Over amorphous materials of all sorts, they were 1% high and 2% for 50 bond lengths, and 1% high and 13% for 53 coordination numbers. No formation energy or thermal conductivity was compared.", "properties": {"density": {"bar": "met", "least_change_taken_as_resolved": "12%"}, "Young's modulus": {"bar": "missed, with an error in a change of 21% (23% among films), against a bar of 11% and 64% for predicting no change", "least_change_taken_as_resolved": "26%"}, "refractive index": {"bar": "missed, with an error in a change of 4.1% among films, against a bar of 3.5% and 19% for predicting no change", "least_change_taken_as_resolved": "7%"}, "dielectric constant κ": {"bar": "missed, with an error in a change of 37% (45% among films), against a bar of 15% and 90% for predicting no change", "least_change_taken_as_resolved": "57%"}, "mean bond length": {"bar": "missed, with an error in a change of 2.7% among films, against a bar of 2% and 22% for predicting no change", "least_change_taken_as_resolved": "4%"}, "mean coordination number": {"bar": "missed, with an error in a change of 13% (15% among films), against a bar of 10% and 69% for predicting no change", "least_change_taken_as_resolved": "17%"}}}, "atoms_in_the_cell": {"Ga": 28, "In": 10, "O": 60, "Zn": 3}, "density_g_per_cm3": 5.635, "youngs_modulus_gpa": 103.565, "mean_coordination": 4.78, "mean_bond_length_angstrom": 1.964, "formation_energy_ev_per_atom": -1.927, "bulk_modulus_gpa": 103.59, "shear_modulus_gpa": 38.836, "failures": [], "structure_from_the_learned_potential": {"cubic_cell_side_angstrom": 10.83, "positions_angstrom": {"Ga": [[4.017, 3.967, 7.725], [0.958, 4.998, 8.568], [7.295, 9.21, 2.837], [0.627, 8.218, 6.968], [5.771, 6.231, 2.558], [5.728, 1.568, 6.313], [2.973, 6.556, 0.537], [4.442, 9.009, 9.844], [6.66, 7.963, 5.789], [5.545, 5.335, 10.133], [7.066, 2.513, 0.721], [6.69, 0.456, 8.859], [4.363, 9.633, 6.643], [8.158, 1.554, 4.007], [10.405, 5.179, 5.625], [1.251, 3.512, 3.934], [8.315, 5.411, 10.475], [5.4, 0.986, 3.266], [8.991, 4.768, 2.767], [10.04, 2.168, 1.768], [1.687, 2.724, 10.227], [10.713, 0.476, 4.835], [2.181, 10.616, 8.506], [0.514, 5.292, 0.995], [9.569, 7.671, 4.471], [0.265, 8.283, 10.06], [4.184, 8.869, 2.231], [3.228, 6.798, 8.066]], "In": [[1.647, 8.944, 4.141], [8.611, 3.221, 7.527], [10.081, 0.78, 9.889], [7.9, 8.731, 10.24], [4.326, 1.046, 0.352], [2.869, 1.384, 5.24], [8.362, 6.72, 7.764], [3.193, 6.286, 4.887], [3.864, 3.861, 2.083], [6.748, 4.551, 4.95]], "O": [[4.943, 8.394, 5.442], [2.253, 5.26, 1.692], [8.733, 1.784, 0.452], [3.987, 8.458, 8.149], [4.362, 10.679, 2.109], [8.421, 2.959, 2.746], [8.417, 10.484, 8.992], [1.397, 1.364, 8.904], [0.812, 2.197, 5.353], [6.554, 2.427, 4.765], [3.419, 10.557, 9.861], [6.985, 4.289, 0.29], [9.475, 5.491, 1.087], [7.88, 8.386, 4.389], [9.476, 7.546, 9.476], [5.614, 10.778, 7.361], [6.112, 1.502, 10.295], [8.755, 4.12, 5.636], [7.701, 8.622, 7.169], [4.756, 5.275, 3.857], [4.807, 5.598, 1.117], [10.788, 4.292, 7.223], [9.874, 1.718, 8.04], [3.76, 6.146, 9.716], [1.113, 7.016, 0.266], [3.066, 7.795, 3.201], [8.705, 4.928, 8.748], [1.391, 5.054, 4.906], [5.476, 4.218, 8.725], [9.914, 0.74, 3.028], [8.361, 9.014, 1.418], [3.265, 2.791, 0.327], [2.88, 2.784, 3.557], [0.586, 4.303, 10.239], [10.627, 8.609, 3.326], [4.737, 0.509, 4.894], [6.899, 6.181, 6.245], [1.592, 0.102, 4.098], [6.963, 6.691, 10.026], [9.846, 5.913, 3.948], [3.747, 8.254, 0.549], [0.052, 3.765, 2.52], [0.943, 9.217, 8.549], [5.504, 2.349, 1.972], [7.308, 5.5, 3.144], [2.798, 10.632, 6.772], [2.066, 7.859, 5.838], [5.834, 8.087, 2.522], [1.357, 6.734, 8.198], [7.007, 1.945, 7.622], [10.053, 7.021, 6.274], [2.327, 3.718, 8.46], [0.523, 1.754, 0.522], [7.071, 0.185, 3.19], [3.771, 5.619, 6.793], [10.665, 9.839, 0.112], [8.98, 0.842, 5.488], [4.174, 2.614, 6.489], [6.09, 9.686, 10.01], [10.596, 9.677, 6.024]], "Zn": [[0.72, 2.428, 7.339], [10.076, 9.867, 1.925], [8.889, 10.294, 6.992]]}}, "structure_relaxed_by_dft": {"cubic_cell_side_angstrom": 10.785, "positions_angstrom": {"Ga": [[3.996, 3.954, 7.695], [0.886, 4.972, 8.565], [7.265, 9.184, 2.806], [0.596, 8.172, 6.946], [5.753, 6.222, 2.555], [5.698, 1.535, 6.311], [2.98, 6.519, 0.557], [4.419, 8.975, 9.805], [6.629, 7.944, 5.767], [5.534, 5.31, 10.075], [7.094, 2.538, 0.792], [6.664, 0.455, 8.869], [4.326, 9.593, 6.59], [8.12, 1.558, 3.955], [10.351, 5.147, 5.589], [1.255, 3.5, 3.904], [8.31, 5.397, 10.417], [5.369, 1.01, 3.288], [8.933, 4.761, 2.753], [10.05, 2.151, 1.72], [1.719, 2.729, 10.181], [10.653, 0.467, 4.799], [2.184, 10.569, 8.464], [0.509, 5.274, 1.026], [9.53, 7.657, 4.468], [0.279, 8.22, 10.011], [4.141, 8.856, 2.229], [3.18, 6.771, 8.023]], "In": [[1.65, 8.909, 4.152], [8.612, 3.164, 7.465], [10.094, 0.765, 9.82], [7.881, 8.691, 10.195], [4.33, 1.063, 0.37], [2.852, 1.369, 5.204], [8.276, 6.681, 7.759], [3.182, 6.257, 4.858], [3.878, 3.859, 2.088], [6.679, 4.516, 4.95]], "O": [[4.892, 8.317, 5.409], [2.247, 5.226, 1.733], [8.775, 1.86, 0.36], [3.911, 8.45, 8.112], [4.313, 10.669, 2.133], [8.319, 2.947, 2.65], [8.39, 10.43, 8.995], [1.404, 1.381, 8.844], [0.791, 2.189, 5.304], [6.49, 2.395, 4.732], [3.417, 10.548, 9.822], [6.959, 4.311, 0.31], [9.428, 5.523, 1.099], [7.838, 8.37, 4.371], [9.444, 7.464, 9.449], [5.548, 10.727, 7.393], [6.136, 1.515, 10.31], [8.711, 4.056, 5.553], [7.659, 8.605, 7.157], [4.737, 5.234, 3.842], [4.789, 5.605, 1.106], [10.734, 4.229, 7.183], [9.837, 1.586, 7.914], [3.76, 6.135, 9.667], [1.125, 6.964, 0.271], [3.041, 7.739, 3.189], [8.699, 4.868, 8.698], [1.39, 5.03, 4.895], [5.487, 4.187, 8.66], [9.86, 0.753, 2.998], [8.353, 8.935, 1.41], [3.309, 2.834, 0.306], [2.889, 2.759, 3.543], [0.528, 4.255, 10.233], [10.603, 8.569, 3.307], [4.721, 0.445, 4.913], [6.864, 6.15, 6.219], [1.589, 0.107, 4.04], [6.944, 6.67, 9.9], [9.824, 5.901, 3.916], [3.687, 8.249, 0.551], [0.03, 3.748, 2.507], [0.91, 9.202, 8.505], [5.482, 2.371, 1.992], [7.274, 5.493, 3.172], [2.741, 10.583, 6.706], [2.061, 7.811, 5.842], [5.797, 8.073, 2.501], [1.303, 6.711, 8.197], [6.993, 1.919, 7.599], [9.986, 6.972, 6.266], [2.316, 3.748, 8.467], [0.618, 1.696, 0.536], [7.037, 0.207, 3.12], [3.749, 5.593, 6.755], [10.639, 9.785, 0.104], [8.915, 0.85, 5.45], [4.139, 2.588, 6.465], [6.064, 9.649, 10.026], [10.532, 9.619, 5.961]], "Zn": [[0.734, 2.39, 7.278], [10.064, 9.812, 1.913], [8.864, 10.318, 6.996]]}}, "run_times": ["melt and quench on the learned potential PET-MAD-S 1.6 (with VASP's single points, to correct its pressure), 6 runs (99 to 101 atoms): 1,965 to 4,202 s each on 16 vCPUs (AMD EPYC, Intel Xeon).", "r²SCAN+rVV10 relaxation in VASP, 6 runs (99 to 101 atoms): 1,142 to 4,675 s each on 16 vCPUs (AMD EPYC, Intel Xeon).", "r²SCAN response to a field in VASP, 4 runs (99 to 101 atoms): 2,089 to 2,581 s each on 16 vCPUs (AMD EPYC).", "r²SCAN+rVV10 force constants in VASP, 4 runs (99 to 101 atoms): 1,784 to 2,049 s each on 16 vCPUs (AMD EPYC, Intel Xeon).", "r²SCAN+rVV10 elastic constants in VASP, 6 runs (99 to 101 atoms): 2,369 to 3,772 s each on 16 vCPUs (AMD EPYC, Intel Xeon).", "HSE06 levels in VASP, 4 runs (99 to 101 atoms): 379 to 581 s each on 16 vCPUs (AMD EPYC).", "r²SCAN optical spectrum in VASP, 4 runs (99 to 101 atoms): 1,160 to 2,933 s each on 16 vCPUs (AMD EPYC, Intel Xeon)."]}